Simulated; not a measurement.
{"formula": "Mo2NiPd6", "space_group": "Fmmm", "property": "magnetic ordering temperature, exchange couplings and magnons", "method": {"name": "r²SCAN linear response, with a classical Monte Carlo", "program": "The DFT code and UppASD 6.0.2"}, "notes": ["The spins are turned slightly, with all the electrons free to relax, and the energy is mapped on E = −Σ J e·e over pairs of unit vectors, so a positive J favours parallel spins.", "The Curie–Weiss temperature is much rougher than an ordering temperature, and can have the wrong sign where couplings compete.", "A coupling's neighbours are the number of such pairs that an atom of its first site has, on average.", "The remaining notes are on the crystal's structure and ground state.", "r²SCAN can give a metal moments that are too large, or that the real one lacks, and can choose the wrong order."], "caution": "Some of these results are doubtful; see the notes after them.", "structure": {"cell": {"a": 3.85, "b": 11.579, "c": 11.726}, "sites": [["Mo", "8h", 0, 0.3308, 0], ["Ni", "4a", 0, 0, 0], ["Pd", "8i", 0, 0, 0.3399], ["Pd", "16m", 0, 0.1648, 0.1609]], "relaxed_in": "r²SCAN", "starting_structure": "a calculated one from the Alexandria database"}, "values": {"curie_temperature_K": 50, "mean_field_temperature_K": 58, "curie_weiss_temperature_K": 58, "model_keeps_the_order": true, "magnon_bandwidth_meV": 42, "mean_spins_with_what_they_induce_μB": {"Ni": 1.23}, "chief_couplings": [{"pair": "Ni–Ni", "distance_Å": 3.85, "neighbours": 2, "J_meV": 1.53}, {"pair": "Ni–Ni", "distance_Å": 6.1, "neighbours": 4, "J_meV": 0.89}, {"pair": "Ni–Ni", "distance_Å": 6.17, "neighbours": 4, "J_meV": -0.82}, {"pair": "Ni–Ni", "distance_Å": 8.18, "neighbours": 4, "J_meV": 0.9}, {"pair": "Ni–Ni", "distance_Å": 8.23, "neighbours": 4, "J_meV": -0.52}, {"pair": "Ni–Ni", "distance_Å": 8.23, "neighbours": 4, "J_meV": -0.03}, {"pair": "Ni–Ni", "distance_Å": 9.1, "neighbours": 8, "J_meV": 0.74}, {"pair": "Ni–Ni", "distance_Å": 11.58, "neighbours": 2, "J_meV": 0.83}]}, "ground_state": {"method": "r²SCAN", "program": "dft", "energy_above_hull_meV_per_atom": 37, "magnetic_order": "ferromagnetic"}, "notes_on_the_results": {"notes": ["In this calculation it is a metal. The moment on Mo (0.19 μB) counts as induced, and not as a spin. Induced moments are by Hirshfeld's partitioning.", "All of one atom's couplings add up to: Ni +15.1 meV. The model fades them out between 12 and 24 Å, and each sum is of the faded ones, though the chief couplings are given whole. Couplings that aren't listed change these sums markedly.", "In the model this order is stable against every small turn, so no spiral, canting or other order lies lower.", "Couplings that oppose this order cancel 35% of those that favour it. The Monte Carlo's figure is sensitive to errors in that share.", "The magnons are from linear spin-wave theory without anisotropy, and the stiffness D of ħω = Dq² is 390 meV Å², the geometric mean of three principal values that run from 200 to 680. That is an exchange stiffness A of 1.5 pJ/m. But the long waves depend too much on distant couplings for that to be given as a value. The higher magnons would be broadened by the electrons' spin flips.", "The response is on a k-mesh of 648 points, with a smearing of 0.1 eV.", "A metal's distant couplings converge slowly. In our test on 142 metals of up to 16 atoms, by the force theorem, a k-mesh 1.5 times as fine, with the couplings faded out by 36 Å, changed the mean-field temperature by a median 1%. It changed those stiffnesses and magnon speeds that we would give as values by a median 3%, and one in ten by over 14%, and it reversed the order's stability against small turns in 9 of the metals."]}, "run_times": {"this_property": ["r²SCAN single point (9 atoms, 160 k-points, spin-polarised, light settings): 12 s on 4 vCPUs (Intel Xeon).", "r²SCAN single point with exchange couplings (9 atoms, 648 k-points, spin-polarised): 11 min on 8 vCPUs (Intel Xeon).", "UppASD, classical Heisenberg Monte Carlo temperature scan with the model's ground state and spin waves (1 spin and 214 couplings per cell, supercells of some thousands of spins): 3.6 min on 2 vCPUs (AMD EPYC).", "Together these used 95 vCPU-minutes."]}}